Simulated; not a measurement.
{"formula": "YFeAl", "space_group": "Amm2", "property": "electric field gradients and quadrupole couplings", "method": {"name": "r²SCAN", "program": "dft", "known_error": "In our tests on 74 crystals, none a known magnet or with a U, 83 quadrupole couplings lay typically 10% from the measured ones, but small ones can be far off, and in four salts with nearly degenerate d orbitals Fe's Mössbauer splittings were mostly 1.6 to 3 times too large."}, "notes": ["The gradients are for atoms at rest. Vzz is the tensor's principal value of largest size. A coupling is the size of eQVzz/h, for the isotope's tabulated quadrupole moment Q (Stone, IAEA, INDC(NDS)-0833, 2021). A site's number counts its element's sites in the structure's order.", "The gradients are those of the magnetic state, whose order, uneven filling of the orbitals or slight distortion can give a site a gradient or an asymmetry that the structure's symmetry forbids. Where it makes a site's atoms differ, the largest is given. An NQR line leaves out the hyperfine field of that order, which would split it.", "The remaining notes are on the crystal's structure and ground state.", "r²SCAN puts the magnetic metals Cr, Fe and Co too low in energy beside many of their compounds, so one that has been made can seem unstable, most of all where that element is among its competing phases.", "r²SCAN can give a metal moments that are too large, or that the real one lacks, and can choose the wrong order."], "caution": "Some of these results are doubtful; see the notes after them.", "structure": {"cell": {"a": 8.663, "b": 5.484, "c": 9.451}, "sites": [["Y", "4c", 0.1842, 0, 0], ["Y", "4c", 0.3032, 0, 0.3321], ["Fe", "4c", 0.241, 0, 0.6722], ["Fe", "4d", 0, 0.2277, 0.7523], ["Al", "2a", 0, 0, 0.5044], ["Al", "2b", 0.5, 0, 0.8325], ["Al", "4e", 0.5, 0.2458, 0.5852]], "relaxed_in": "r²SCAN", "starting_structure": "a calculated one from the Alexandria database"}, "values": {"sites": {"Y1": {"Vzz_1e21_V_per_m2": 5.03, "asymmetry": 0.37}, "Y2": {"Vzz_1e21_V_per_m2": 2.96, "asymmetry": 0.48}, "Fe1": {"Vzz_1e21_V_per_m2": -2.59, "asymmetry": 0.44}, "Fe2": {"Vzz_1e21_V_per_m2": 2.06, "asymmetry": 0.33}, "Al1": {"Vzz_1e21_V_per_m2": -0.18, "asymmetry": 0.75, "Vzz_axis": "along a", "isotope": "27Al", "quadrupole_coupling_size_MHz": 0.637, "highest_NQR_line_MHz": 0.176}, "Al2": {"Vzz_1e21_V_per_m2": -1.66, "asymmetry": 0.42, "Vzz_axis": "along a", "isotope": "27Al", "quadrupole_coupling_size_MHz": 5.9, "highest_NQR_line_MHz": 1.71}, "Al3": {"Vzz_1e21_V_per_m2": -1.4, "asymmetry": 0.62, "Vzz_axis": "along a", "isotope": "27Al", "quadrupole_coupling_size_MHz": 4.98, "highest_NQR_line_MHz": 1.4}}}, "ground_state": {"method": "r²SCAN", "program": "dft", "energy_above_hull_meV_per_atom": 32, "magnetic_order": "antiferromagnetic"}, "notes_on_the_results": {"notes": ["By Löwdin's projections, Al1's p orbital along the axis of Vzz holds 0.92 electrons, and the two across it 0.94 each on average; Al2's p orbital along the axis of Vzz holds 1.00 electrons, and the two across it 0.78 each on average; Al3's p orbital along the axis of Vzz holds 0.99 electrons, and the two across it 0.78 each on average. These counts move charge from anions to cations, so they compare only between sites with like neighbours, and to about 0.03 electron. In our tests such counts followed large changes of a gradient, but not always those of about 10%.", "At Y1, Y2, Fe1 and Fe2, a coarser mesh of k-points may change the gradient by up to a quarter, or by 0.04 × 10²¹ V/m² where it is small."]}, "run_times": {"this_property": ["r²SCAN single point with electric field gradients, 2 runs (24 atoms, spin-polarised): 2.1 min (243 k-points) and 3.2 min (480 k-points) on 16 vCPUs (Intel Xeon).", "r²SCAN single point (24 atoms, 243 k-points, spin-polarised): 2.5 min on 16 vCPUs (Intel Xeon).", "Together these used 2.1 vCPU-hours."]}}